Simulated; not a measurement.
{"formula": "LiMgVO4", "space_group": "Cmcm", "property": "the electronic and static permittivities, Born charges and optical vibrations at Γ", "method": {"name": "the dielectric response, starting from the crystal as relaxed in r²SCAN0", "program": "our DFT code", "run_in": "r²SCAN0", "as_run": ["Our DFT code calculated the response to a field and the vibrations at Γ by perturbation theory in r²SCAN0, for the relaxed crystal. The force constants come from a coarser k-mesh than usual, and are corrected by the change that r²SCAN shows between the two."], "by_quantity": ["birefringence: r²SCAN0, of the electrons alone, at long wavelengths; in size", "refractive index: r²SCAN0, of the electrons alone, at long wavelengths"], "in_general": "Perturbation theory gives the electronic permittivity and, except in most magnets, the Born charges. Where it can't take the ground state's functional, another stands in. Harmonic vibrations give the ions' part. Against measurements, r²SCAN's electronic permittivity was typically 5% off (HSE06's 2%), at worst 31% high or 66% low, and the top frequency 3%. Across 120 crystals, r²SCAN's static permittivity was typically 4% off below 20, and 21% above. Our DFT code gives the electrons' response and force constants. A repeat uses VASP. Our own scripts take slopes where runs give only forces or Berry phases, impose symmetry and sum rules, find the modes, and apply Gonze and Lee's formulas."}, "notes": ["Our DFT code calculated the response to a field and the vibrations at Γ by perturbation theory in r²SCAN0, for the relaxed crystal. The force constants come from a coarser k-mesh than usual, and are corrected by the change that r²SCAN shows between the two."], "structure": {"cell": {"a": 5.591, "b": 8.512, "c": 6.174}, "sites": [["Li", "4c", 0, 0.3371, 0.25], ["Mg", "4a", 0, 0, 0], ["V", "4c", 0, 0.6455, 0.25], ["O", "8f", 0, 0.2415, 0.5308], ["O", "8g", 0.2438, 0.5205, 0.25]], "relaxed_in": "r²SCAN0", "starting_structure": "a measured one from the Crystallography Open Database"}, "values": {"electronic_permittivity": 3.18, "static_permittivity": 8.7, "refractive_index": 1.783, "birefringence": 0.028, "lowest_optical_vibration_at_Γ_in_cm⁻¹": 120, "highest_vibration_at_Γ_without_the_longitudinal_shift_in_cm⁻¹": 965, "highest_vibration_at_Γ_with_the_longitudinal_shift_in_cm⁻¹": 1037}, "notes_on_the_results": {"notes": ["Electronic permittivity ε∞, with the ions held: 3.13 along a, 3.23 along b and 3.18 along c, with a mean of 3.18. Well below the gap and above the vibrations, the mean gives a refractive index of 1.783, and the birefringence is 0.028.", "Born charges in e, as means over directions: Li +1.09 (principal values +0.87, +1.09 and +1.30), Mg +2.47 (principal values +2.07, +2.54 and +2.79), V +3.62, O1 −1.73 (principal values −3.10, −1.12 and −0.98), O2 −1.86 (principal values −3.17, −1.22 and −1.18).", "Static permittivity, with the ions free and the cell held: 11.3 along a, 7.99 along b and 6.92 along c, with a mean of 8.72. Of the 5.54 that the ions add to the mean, 1.34 comes from the vibration at 199 cm⁻¹ (kinetic energy 47% O and 46% Li), 0.93 from that at 325 cm⁻¹ (69% Mg and 23% O) and 0.90 from that at 335 cm⁻¹ (67% Mg and 23% O). The polar vibrations' mean frequency, weighted by what each adds and taken over inverse squares, is 295 cm⁻¹.", "Optical vibrations at Γ, without the longitudinal shift, run from 120 to 965 cm⁻¹, and number 39. The lowest one's kinetic energy is 46% O, 43% V and 11% Li, and the highest one's 87% O and 12% V. With the field that a long polar wave brings, the highest frequency in any direction is 1037 cm⁻¹, and that vibration's kinetic energy is 74% O and 24% V."]}, "run_times": {"this_calculation": ["Our DFT code, r²SCAN0 DFPT Γ-point phonons with their ground state (14 atoms, 36 k-points): 7.4 min on 16 vCPUs (AMD EPYC).", "Our DFT code, r²SCAN DFPT Γ-point phonons with their ground state, 2 runs (14 atoms): 9 s (36 k-points) and 9 s (60 k-points) on 16 vCPUs (AMD EPYC).", "Our DFT code, r²SCAN0 single point (14 atoms, 16 k-points): 5 s on 16 vCPUs (AMD EPYC).", "Our DFT code, r²SCAN0 DFPT permittivity and Born charges with their ground state (14 atoms, 16 k-points): 95 s on 16 vCPUs (AMD EPYC).", "Together these used 2.5 vCPU-hours."]}}